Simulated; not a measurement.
{"formula": "Ra4AcIr3O12", "space_group": "C2/m", "property": "Mössbauer parameters", "of": {"nucleus": "193Ir"}, "method": {"name": "r²SCAN", "program": "dft", "known_error": "These runs use the DFT code's usual PAW data, as the ground state did."}, "notes": ["The hyperfine field rests on the calculated magnetic order, leaves out its orbital and dipolar parts, which can be as large, and isn't given as a value. It has hardly been tested at this nucleus, and may be several times off.", "Spin–orbit coupling is left out, which can move the gradients at and beside Ir. In our tests it moved some heavy elements' by next to nothing, and Bi's in Bi₂Se₃ by over half.", "The gradients are those of the magnetic state, whose order, uneven filling of the orbitals or slight distortion can give a site a gradient or an asymmetry that the structure's symmetry forbids.", "The gradient at Ir depends on how its open d shell is filled, which spin–orbit coupling, left out here, can change. In our tests on four salts of Fe with nearly degenerate d orbitals, the splittings were mostly 1.6 to 3 times too large.", "The remaining notes are on the crystal's structure and ground state.", "Nearly all the compounds of Ra from which the hull is built are copies of like elements' compounds, so a missing competing phase is likelier than usual.", "The magnetic orders were compared without spin–orbit coupling, which is strong on Ir, and can change which is lowest.", "r²SCAN can choose the wrong magnetic order, or give one to a crystal that really has none."], "caution": "The crystal's structure or ground state is in some doubt; see the notes after the results.", "structure": {"cell": {"a": 10.406, "b": 6.101, "c": 10.823, "beta": 109.09}, "sites": [["Ra", "4i", 0.1303, 0, 0.3918], ["Ra", "4i", 0.2778, 0, 0.8347], ["Ac", "2a", 0, 0, 0], ["Ir", "2d", 0, 0.5, 0.5], ["Ir", "4i", 0.4205, 0, 0.2529], ["O", "4i", 0.2335, 0, 0.1442], ["O", "4i", 0.3857, 0, 0.6201], ["O", "8j", 0.038, 0.2693, 0.853], ["O", "8j", 0.1126, 0.2649, 0.622]], "relaxed_in": "r²SCAN", "starting_structure": "a guess, made by putting other elements into another crystal's structure, with its cell estimated from like compounds, by learned potentials and a fit to DFT's volumes"}, "values": {"sites": {"Ir1": {"isomer_shift_mm_per_s": -0.9, "quadrupole_splitting_mm_per_s": 4.54, "Vzz_1e21_V_per_m2": 29.3, "asymmetry": 0.2, "Vzz_axis": "at 50° to its shortest bond (to O)", "contact_hyperfine_field_T": null}, "Ir2": {"isomer_shift_mm_per_s": -0.35, "quadrupole_splitting_mm_per_s": -3.73, "Vzz_1e21_V_per_m2": -23.4, "asymmetry": 0.43, "Vzz_axis": "at 62° to its shortest bond (to O)", "contact_hyperfine_field_T": null}}, "mean_isomer_shift_mm_per_s": -0.53}, "ground_state": {"method": "r²SCAN", "program": "dft", "energy_above_hull_meV_per_atom": 0, "magnetic_order": "antiferromagnetic"}, "notes_on_the_results": {"notes": ["The parameters are for atoms at rest. Velocities are for the γ ray of 73 keV. The splitting has the sign of eQVzz, for the ground level's tabulated quadrupole moment Q of +751 mb (Stone, IAEA, INDC(NDS)-0833, 2021). A site's number counts its element's sites in the structure's order.", "At Ir1 the calculation gives a contact hyperfine field of zero.", "At Ir2 the calculation gives a contact hyperfine field of size 33.1 T.", "By Löwdin's projections in the DFT code, Ir1's d orbitals hold 7.10 electrons, and dxy + dx²−y² − (dxz + dyz)/2 − dz² is +0.45, with z along the axis of Vzz; Ir2's d orbitals hold 6.92 electrons, and dxy + dx²−y² − (dxz + dyz)/2 − dz² is −0.33, with z along the axis of Vzz. These counts move charge from anions to cations, so they compare only between sites with like neighbours, and to about 0.03 electron. A positive imbalance makes Vzz more positive, but uneven p orbitals, which aren't counted, often outweigh it.", "The isomer shift is against Ir metal, from the density at the nucleus by a straight line that is fitted to the measured shifts of 7 sites. So few sites make the known error itself unsure, and five of them are complex ions, which we calculated in salts of our own choice.", "The remaining notes are on the crystal's structure and ground state.", "Without a U, the gap in r²SCAN of a compound with moments on an open d shell can be several times too narrow.", "We don't give the band gap with spin–orbit coupling, which is in doubt."]}, "run_times": {"this_property": ["r²SCAN single point with electric field gradients (20 atoms, 108 k-points, spin-polarised): 4.0 min on 4 vCPUs (Intel Xeon).", "r²SCAN single point (20 atoms, 108 k-points, spin-polarised): 55 s on 16 vCPUs (AMD EPYC).", "Together these used 31 vCPU-minutes."]}}